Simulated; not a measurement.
{"material": "amorphous Si₀.₉Ta₀.₁O₁.₄₉N₀.₃₇ on GaN", "family": "amorphous insulators on GaN and silicon carbide", "design": {"channel": "GaN", "host": "Si", "guest": "Ta", "share": 0.1, "nitrogen": 0.2}, "what": "band alignment of amorphous Si₀.₉Ta₀.₁O₁.₄₉N₀.₃₇ on GaN(0001)", "method": "The line-up is the mean of 10 stacks in r²SCAN, and the insulator's edges are the median of 6 vibrating cells in dielectric-dependent PBE0. All were quenched with the learned potential PET-MAD. The channel's edges are HSE06's, with spin–orbit coupling. The code is our DFT code, but for the channel's lattice and spin–orbit shift and the permittivity, which are VASP's. The interfaces are abrupt, with no interlayer. A stack has a gap if r²SCAN gives it over 0.3 eV at its one k-point. The others are averaged in, and the barriers are unsound if they are the majority. The optical permittivity is from r²SCAN in VASP.", "check_against_measurements": {"summary": "Barriers for holes were compared with 18 photoemission values from three groups, mostly of simple oxides on GaN. A change of insulator within one group's values was 0.63 eV off, against 1.03 eV for predicting no change, but among the metal oxides alone it was hardly better than predicting no change. Barriers for electrons failed the same check (1.6 eV off, no better than no change), and oxynitrides, the interface's own dipole and the other properties are unchecked.", "properties": {"barrier for holes": {"bar": "missed, with an error in a change of 0.63 eV, where 0.5 was allowed and predicting no change gives 1.03", "least_change_taken_as_resolved": "0.65 eV"}}, "failed": {"barrier for electrons": "an error in a change of 1.63 eV, against a bar of 0.50 and 1.60 for predicting no change"}}, "known_limit": "Against 12 measured cases on GaN and SiC, ten of this method's conduction edges were within about 0.8 eV, as often high as low. MgO's was about 3 eV too low, and that of an oxide of Al and Ti 1.5 eV too high. So a change in the barrier for electrons between insulators was no better than predicting none.", "caveats": ["By our own rule, a cell is partly crystallised if its cations' strongest Bragg peak is over half a perfect crystal's. Glassy ones have 0.15 to 0.4 of it, and some lie between.", "The hybrid's gaps of these glasses can miss those of real films by about 2 eV either way. Silica's is 9.9 eV against a measured 8.9 (Afanas'ev and Stesmans, 2000), and MgO's barriers on GaN are 2.3 eV for holes and 0.1 for electrons, against a measured 1.2 and 2.8 (Supardan and colleagues, 2019)."], "against_photoemission": "This very pair wasn't compared. In the check's SiO₂ on GaN, the barrier for holes is within 0.1 eV of the median of 2 series of measurements (whose values span 1.2 eV). Nitrogen moves the valence edge, and this design may miss by another amount.", "percent_of_stacks_with_a_gap": 80.0, "channel_gap_ev": 3.154, "values": {"electron_barrier_ev": 3.332, "hole_barrier_ev": 0.557, "insulator_gap_ev": 7.043, "density_g_cm3": 2.939, "optical_permittivity": 2.572}, "standard_errors_of_sampling": {"electron_barrier_ev": 0.243, "hole_barrier_ev": 0.261, "insulator_gap_ev": 0.254, "density_g_cm3": 0.035, "optical_permittivity": 0.031}, "partly_crystallised_but_counted_with_the_rest": {"stacks": "0 of 10", "cells_of_the_glass": "0 of 6"}, "definitions": "The barrier for holes is the channel's valence edge less the insulator's, and that for electrons is the insulator's conduction edge less the channel's. By our own rule, the glass's valence edge passes over one filled level for every 20 anions, which in oxides usually puts it 0.2 to 0.7 eV under the highest, and with nitrogen can put it further. Its conduction edge passes over up to as many empty levels that are spread over fewer than ten atoms.", "run_times": ["r²SCAN and HSE06 on the channel's crystal in our DFT code (4 atoms): 11 s on 16 vCPUs (Intel Xeon).", "melt, quench and vibrations of the glass with PET-MAD, 6 runs (115 atoms): 1,166 to 3,035 s each on 4 vCPUs (AMD EPYC, Intel Xeon).", "r²SCAN relaxation of the glass in our DFT code, 6 runs (115 atoms): 168 to 322 s each on 16 vCPUs (Intel Xeon).", "levels of the glass in our DFT code, once with HSE06 and twice with dielectric-dependent PBE0, 6 runs (115 atoms): 246 to 887 s each on 16 vCPUs (Intel Xeon).", "melt and quench of the insulator on the channel with PET-MAD, 10 runs (299 atoms): 1,295 to 3,279 s each on 16 vCPUs (AMD EPYC).", "r²SCAN relaxation of the stack in our DFT code, 10 runs (389 atoms): 381 to 1,177 s each on 16 vCPUs (Intel Xeon)."]}